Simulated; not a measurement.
{"material": "amorphous In₀.₈Si₀.₂O₁.₆ on GaN", "family": "amorphous insulators on GaN and silicon carbide", "design": {"channel": "GaN", "host": "In", "guest": "Si", "share": 0.2, "nitrogen": 0}, "what": "one cell of amorphous In₀.₈Si₀.₂O₁.₆", "formula": "In36O72Si9", "method": "Quenched from the melt with the learned potential PET-MAD, which also gave the vibrations, and relaxed with its cell in r²SCAN (our DFT code). The gap with vibrations is from one snapshot, so its difference from the gap at rest is noisy. A gap is at Γ. It passes over one filled level for every 20 anions, and up to as many empty ones that are spread over fewer than ten atoms. The optical permittivity is from r²SCAN in VASP.", "check_against_measurements": {"summary": "Barriers for holes were compared with 18 photoemission values from three groups, mostly of simple oxides on GaN. A change of insulator within one group's values was 0.63 eV off, against 1.03 eV for predicting no change, but among the metal oxides alone it was hardly better than predicting no change. Barriers for electrons failed the same check (1.6 eV off, no better than no change), and oxynitrides, the interface's own dipole and the other properties are unchecked.", "properties": {"barrier for holes": {"bar": "missed, with an error in a change of 0.63 eV, where 0.5 was allowed and predicting no change gives 1.03", "least_change_taken_as_resolved": "0.65 eV"}}, "failed": {"barrier for electrons": "an error in a change of 1.63 eV, against a bar of 0.50 and 1.60 for predicting no change"}}, "known_limit": "Against 12 measured cases on GaN and SiC, ten of this method's conduction edges were within about 0.8 eV, as often high as low. MgO's was about 3 eV too low, and that of an oxide of Al and Ti 1.5 eV too high. So a change in the barrier for electrons between insulators was no better than predicting none.", "caveats": ["By our own rule, a cell is partly crystallised if its cations' strongest Bragg peak is over half a perfect crystal's. Glassy ones have 0.15 to 0.4 of it, and some lie between.", "The hybrid's gaps of these glasses can miss those of real films by about 2 eV either way. Silica's is 9.9 eV against a measured 8.9 (Afanas'ev and Stesmans, 2000), and MgO's barriers on GaN are 2.3 eV for holes and 0.1 for electrons, against a measured 1.2 and 2.8 (Supardan and colleagues, 2019)."], "quench_ps": 13.8, "partly_crystallised": false, "density_g_cm3": 5.872, "optical_permittivity_zz": 3.896, "gap_ev": {"r2scan": 1.739, "hse06": 2.732, "dielectric_dependent_pbe0": 3.522, "dielectric_dependent_pbe0_with_vibrations": 3.352}, "cations": {"In": {"anions_around": 5.417, "median_bond_angstrom": 2.165}, "Si": {"anions_around": 4.0, "median_bond_angstrom": 1.623}}, "largest_force_left_ev_angstrom": 0.057, "structure_from_learned_potential": {"lattice_angstrom": [[11.735, 0.0, 0.0], [0.0, 11.735, 0.0], [0.0, 0.0, 11.735]], "sites_fractional": [["O", 0.8893, 0.6196, 0.9304], ["In", 0.4314, 0.3018, 0.7882], ["O", 0.1039, 0.6038, 0.0249], ["O", 0.7195, 0.0683, 0.69], ["In", 0.3387, 0.5918, 0.7323], ["O", 0.8498, 0.6652, 0.5456], ["Si", 0.1336, 0.3956, 0.7401], ["Si", 0.0495, 0.1121, 0.1174], ["In", 0.459, 0.2911, 0.3117], ["O", 0.4584, 0.1954, 0.6537], ["O", 0.0428, 0.982, 0.3486], ["In", 0.7111, 0.5567, 0.1508], ["O", 0.6593, 0.6935, 0.0518], ["In", 0.6063, 0.2848, 0.012], ["O", 0.2536, 0.5098, 0.3731], ["O", 0.1527, 0.8374, 0.1706], ["In", 0.9413, 0.1351, 0.3774], ["In", 0.8831, 0.4647, 0.8483], ["O", 0.2832, 0.1313, 0.5244], ["Si", 0.251, 0.617, 0.4611], ["O", 0.9715, 0.4746, 0.4975], ["O", 0.0348, 0.4964, 0.7419], ["O", 0.7661, 0.0862, 0.4301], ["O", 0.7431, 0.1614, 0.9895], ["O", 0.5068, 0.231, 0.1459], ["In", 0.0802, 0.8682, 0.4872], ["O", 0.2243, 0.5788, 0.5907], ["O", 0.2527, 0.4381, 0.797], ["In", 0.8792, 0.3424, 0.1648], ["O", 0.6795, 0.0994, 0.2181], ["O", 0.3231, 0.6739, 0.1642], ["In", 0.6423, 0.804, 0.2347], ["O", 0.6121, 0.2976, 0.8332], ["O", 0.1793, 0.3419, 0.0357], ["O", 0.9646, 0.7777, 0.0518], ["O", 0.5119, 0.9833, 0.8794], ["O", 0.8002, 0.9072, 0.9421], ["In", 0.9753, 0.8573, 0.2134], ["In", 0.2202, 0.0679, 0.3482], ["O", 0.0531, 0.1662, 0.9907], ["O", 0.1422, 0.8628, 0.8926], ["Si", 0.3866, 0.0855, 0.602], ["In", 0.4536, 0.8548, 0.4742], ["In", 0.1976, 0.8804, 0.7251], ["O", 0.5799, 0.9301, 0.0899], ["In", 0.4045, 0.5388, 0.2367], ["In", 0.2171, 0.7485, 0.0206], ["Si", 0.9725, 0.6403, 0.0416], ["O", 0.0132, 0.4185, 0.2577], ["O", 0.5769, 0.7226, 0.8313], ["O", 0.7055, 0.757, 0.4074], ["O", 0.954, 0.3704, 0.9932], ["In", 0.7922, 0.1655, 0.8202], ["O", 0.1524, 0.3347, 0.6206], ["O", 0.6954, 0.32, 0.5733], ["In", 0.6376, 0.4311, 0.7012], ["In", 0.6282, 0.564, 0.4076], ["O", 0.462, 0.5034, 0.0634], ["O", 0.7286, 0.3964, 0.0831], ["O", 0.2695, 0.9082, 0.4168], ["O", 0.8509, 0.321, 0.7522], ["In", 0.2687, 0.7839, 0.288], ["In", 0.3022, 0.4583, 0.9806], ["O", 0.4884, 0.0288, 0.5256], ["In", 0.3223, 0.2061, 0.1], ["In", 0.4887, 0.6652, 0.9829], ["O", 0.7996, 0.7976, 0.7387], ["O", 0.7665, 0.5081, 0.3156], ["O", 0.3217, 0.6238, 0.9146], ["O", 0.3984, 0.8236, 0.9969], ["Si", 0.0701, 0.3001, 0.9633], ["O", 0.4976, 0.8858, 0.3051], ["Si", 0.4673, 0.9446, 0.0021], ["O", 0.8851, 0.8859, 0.5063], ["In", 0.9779, 0.9206, 0.9273], ["In", 0.935, 0.5551, 0.3353], ["O", 0.9792, 0.9963, 0.0931], ["O", 0.7471, 0.55, 0.7692], ["O", 0.8053, 0.2674, 0.3171], ["O", 0.7951, 0.888, 0.2078], ["O", 0.8999, 0.5846, 0.1481], ["In", 0.7539, 0.0057, 0.0785], ["O", 0.5896, 0.2036, 0.3915], ["In", 0.872, 0.3442, 0.5715], ["In", 0.1176, 0.1686, 0.5845], ["O", 0.1165, 0.2097, 0.3941], ["In", 0.022, 0.6114, 0.6045], ["O", 0.0866, 0.2988, 0.8273], ["In", 0.5056, 0.0457, 0.2205], ["O", 0.4973, 0.451, 0.3567], ["O", 0.9659, 0.1852, 0.1988], ["O", 0.1457, 0.7004, 0.4166], ["O", 0.0729, 0.7734, 0.6397], ["In", 0.4829, 0.8647, 0.7558], ["O", 0.3375, 0.7672, 0.7127], ["O", 0.3685, 0.6899, 0.4311], ["In", 0.854, 0.9512, 0.6694], ["O", 0.372, 0.1353, 0.2924], ["O", 0.39, 0.2936, 0.9548], ["O", 0.3913, 0.0378, 0.071], ["O", 0.312, 0.3534, 0.2198], ["Si", 0.7108, 0.168, 0.3332], ["O", 0.5735, 0.6376, 0.2512], ["O", 0.3454, 0.9939, 0.6975], ["In", 0.1644, 0.3646, 0.3204], ["O", 0.932, 0.0419, 0.7996], ["O", 0.9306, 0.7372, 0.3506], ["In", 0.632, 0.1484, 0.563], ["O", 0.6058, 0.5626, 0.5754], ["O", 0.1008, 0.9943, 0.6178], ["O", 0.9434, 0.1859, 0.5492], ["In", 0.687, 0.6925, 0.6564], ["O", 0.5631, 0.8182, 0.6057], ["Si", 0.8359, 0.767, 0.4517], ["In", 0.7494, 0.7428, 0.9028], ["O", 0.4675, 0.4692, 0.7446], ["O", 0.1777, 0.1108, 0.1679]]}, "structure_after_r2scan": {"lattice_angstrom": [[11.243, -0.231, 0.042], [-0.231, 11.777, 0.264], [0.042, 0.264, 11.838]], "sites_fractional": [["O", 0.8693, 0.6084, 0.9371], ["In", 0.4331, 0.2945, 0.7831], ["O", 0.0956, 0.6138, 0.0224], ["O", 0.7061, 0.0479, 0.7006], ["In", 0.4029, 0.6092, 0.7051], ["O", 0.8412, 0.6643, 0.5406], ["Si", 0.1403, 0.3879, 0.7319], ["Si", 0.0463, 0.1111, 0.1218], ["In", 0.4537, 0.2868, 0.3195], ["O", 0.4553, 0.2046, 0.6438], ["O", 0.0381, 0.9743, 0.3445], ["In", 0.6955, 0.5548, 0.1568], ["O", 0.6583, 0.7073, 0.0597], ["In", 0.6034, 0.2871, 0.0081], ["O", 0.2449, 0.5109, 0.3657], ["O", 0.1566, 0.826, 0.1763], ["In", 0.9309, 0.1153, 0.3844], ["In", 0.897, 0.4632, 0.8484], ["O", 0.2772, 0.1323, 0.5188], ["Si", 0.253, 0.6063, 0.4619], ["O", 0.9676, 0.4706, 0.4969], ["O", 0.056, 0.4987, 0.7407], ["O", 0.7497, 0.071, 0.4383], ["O", 0.7501, 0.1741, 0.0004], ["O", 0.5051, 0.2352, 0.1534], ["In", 0.0795, 0.8497, 0.4836], ["O", 0.2704, 0.5623, 0.5907], ["O", 0.2775, 0.4034, 0.7706], ["In", 0.8699, 0.3302, 0.1649], ["O", 0.6719, 0.0944, 0.2281], ["O", 0.3365, 0.6814, 0.1484], ["In", 0.6291, 0.802, 0.2285], ["O", 0.6209, 0.2771, 0.8267], ["O", 0.1979, 0.3533, 0.0221], ["O", 0.9443, 0.7819, 0.0353], ["O", 0.5133, 0.0022, 0.8684], ["O", 0.7954, 0.9421, 0.9373], ["In", 0.9743, 0.8495, 0.2068], ["In", 0.2102, 0.0643, 0.3571], ["O", 0.0586, 0.1733, 0.9984], ["O", 0.144, 0.8645, 0.8882], ["Si", 0.3692, 0.0927, 0.6154], ["In", 0.4454, 0.8456, 0.4977], ["In", 0.2075, 0.8729, 0.7229], ["O", 0.5719, 0.9382, 0.0838], ["In", 0.3916, 0.5303, 0.2282], ["In", 0.2136, 0.7544, 0.0198], ["Si", 0.9591, 0.6434, 0.0398], ["O", 0.0024, 0.4158, 0.2553], ["O", 0.5937, 0.7381, 0.8293], ["O", 0.6936, 0.7519, 0.3967], ["O", 0.9594, 0.3737, 0.9989], ["In", 0.7841, 0.1564, 0.8273], ["O", 0.1161, 0.3225, 0.617], ["O", 0.7021, 0.3174, 0.574], ["In", 0.6524, 0.4231, 0.7012], ["In", 0.609, 0.5694, 0.419], ["O", 0.4684, 0.5105, 0.0599], ["O", 0.7217, 0.4003, 0.0876], ["O", 0.2605, 0.8977, 0.4208], ["O", 0.8534, 0.3178, 0.7583], ["In", 0.3039, 0.7969, 0.2756], ["In", 0.3348, 0.4597, 0.9428], ["O", 0.474, 0.0107, 0.5734], ["In", 0.3195, 0.2189, 0.1001], ["In", 0.4872, 0.681, 0.9819], ["O", 0.8265, 0.8107, 0.749], ["O", 0.7481, 0.5097, 0.3258], ["O", 0.3375, 0.6277, 0.8802], ["O", 0.3905, 0.8352, 0.9806], ["Si", 0.0769, 0.3066, 0.9649], ["O", 0.4789, 0.8821, 0.3064], ["Si", 0.461, 0.958, 0.9898], ["O", 0.8802, 0.8817, 0.5], ["In", 0.9842, 0.9406, 0.916], ["In", 0.9275, 0.5502, 0.3362], ["O", 0.9908, 0.9899, 0.0877], ["O", 0.7808, 0.5427, 0.737], ["O", 0.8012, 0.2589, 0.3255], ["O", 0.792, 0.89, 0.2079], ["O", 0.8913, 0.5964, 0.1563], ["In", 0.7601, 0.0177, 0.0877], ["O", 0.5779, 0.1946, 0.405], ["In", 0.8911, 0.328, 0.5821], ["In", 0.1093, 0.1488, 0.6021], ["O", 0.1001, 0.2031, 0.4011], ["In", 0.0162, 0.6071, 0.5997], ["O", 0.0843, 0.3016, 0.8306], ["In", 0.4929, 0.0449, 0.2111], ["O", 0.4828, 0.4475, 0.364], ["O", 0.9444, 0.1658, 0.1965], ["O", 0.126, 0.6699, 0.4458], ["O", 0.0876, 0.76, 0.6447], ["In", 0.5479, 0.9001, 0.7385], ["O", 0.3741, 0.7972, 0.6744], ["O", 0.3665, 0.6922, 0.4193], ["In", 0.8751, 0.9664, 0.6568], ["O", 0.3703, 0.1259, 0.3004], ["O", 0.4115, 0.2918, 0.9541], ["O", 0.3828, 0.0474, 0.0576], ["O", 0.3037, 0.3501, 0.2269], ["Si", 0.6992, 0.1592, 0.3426], ["O", 0.558, 0.635, 0.2527], ["O", 0.2915, 0.041, 0.7215], ["In", 0.1518, 0.3607, 0.3299], ["O", 0.9454, 0.0648, 0.7903], ["O", 0.9287, 0.7362, 0.3487], ["In", 0.6317, 0.1481, 0.5736], ["O", 0.5771, 0.5756, 0.5923], ["O", 0.0772, 0.9753, 0.6133], ["O", 0.9258, 0.1563, 0.5611], ["In", 0.7068, 0.694, 0.6689], ["O", 0.6044, 0.8259, 0.594], ["Si", 0.8271, 0.7669, 0.4442], ["In", 0.7645, 0.7674, 0.9169], ["O", 0.4949, 0.4703, 0.784], ["O", 0.1755, 0.1204, 0.1778]]}, "run_times": ["r²SCAN and HSE06 on the channel's crystal in our DFT code (4 atoms): 11 s on 16 vCPUs (Intel Xeon).", "melt, quench and vibrations of the glass with PET-MAD, 6 runs (117 atoms): 1,659 to 2,165 s each on 4 vCPUs (AMD EPYC).", "r²SCAN relaxation of the glass in our DFT code, 6 runs (117 atoms): 215 to 881 s each on 16 vCPUs (AMD EPYC, Intel Xeon).", "levels of the glass in our DFT code, once with HSE06 and twice with dielectric-dependent PBE0, 6 runs (117 atoms): 331 to 595 s each on 16 vCPUs (AMD EPYC, Intel Xeon).", "melt and quench of the insulator on the channel with PET-MAD, 10 runs (294 atoms): 687 to 1,777 s each on 16 vCPUs (AMD EPYC, Intel Xeon).", "r²SCAN relaxation of the stack in our DFT code, 10 runs (384 atoms): 381 to 871 s each on 16 vCPUs (AMD EPYC, Intel Xeon)."]}